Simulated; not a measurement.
{"formula": "SnS2", "space_group": "P-3m1", "property": "the bulk modulus, at the volume where the RPA's energy is least", "method": {"name": "the RPA on the bulk modulus, starting from the crystal as relaxed in r²SCAN+rVV10", "program": "VASP 6.6.1; our DFT code", "by_quantity": ["bulk modulus: RPA; Reuss's bound; only a stand-in for this quantity"], "in_general": "Exact exchange plus correlation in the random-phase approximation (RPA), on r²SCAN's orbitals, at five volumes, without vibrations. The ground state's own method gives the curve's shape. Against measurements listed by Goldzak et al. (2022) and Levämäki et al. (2014), it missed on average by 2% for seven simple insulators, 4% for ten nonmagnetic transition metals and 7% for five soft metals. r²SCAN missed by 3, 8 and 6%. VASP gives the exchange and correlation energies, or our DFT code for a soft metal, and in a check the other repeats them. Our own scripts choose the cells, combine and extrapolate the runs, and fit the curve.", "caveats": ["The error is judged from the energies' scatter and their changes with the settings, and from the error of the volume, on which a modulus depends steeply. It leaves out the RPA's own error."]}, "notes": ["The error is judged from the energies' scatter and their changes with the settings, and from the error of the volume, on which a modulus depends steeply. It leaves out the RPA's own error. The calculations went as far as 64 k-points."], "values": {"bulk_modulus_by_the_RPA_in_GPa": "24 (Reuss's bound; only a stand-in for this quantity)"}, "structure": {"cell": {"a": 3.661, "c": 5.965}, "sites": [["Sn", "1a", 0, 0, 0], ["S", "2d", "1/3", "2/3", 0.2455]], "relaxed_in": "r²SCAN+rVV10", "starting_structure": "a measured one from the Crystallography Open Database"}, "notes_on_the_results": {"notes": ["VASP calculated the energy by the RPA, with exact exchange, on r²SCAN's orbitals, at 18.89, 20.88, 23.08, 25.50 and 28.19 Å³ per atom. The cell's shape changes as it does under a slight pressure in r²SCAN+rVV10. At each volume, r²SCAN+rVV10 relaxed the atoms.", "Bulk modulus by the RPA: 24 ± 3 GPa, at zero pressure and without vibrations. That is at 22.96 Å³ per atom, where its energy is least.", "From the same cells r²SCAN+rVV10 gives 25 GPa, at its own 23.08 Å³ per atom. The two methods' own moduli differ by no more than the error, so this doesn't settle which is the larger.", "Both methods' values here are for a cell whose shape is free, which is Reuss's bound. This crystal yields unevenly, so in r²SCAN+rVV10 Hill's mean, which a ground state's stiffness gives, is about 46% higher. That difference comes from the definition, and not from the method.", "At those volumes the RPA's energy lies 109, 16, 0, 14 and 35 meV per atom above the lowest of them, and r²SCAN+rVV10's figures are 128, 25, 0, 12 and 35.", "r²SCAN+rVV10's curve is scaled and tilted to fit the RPA's energies, which scatter about it by 2.4 meV per atom. The symmetry is kept, so nothing here tests whether the crystal is stable."], "on_the_method": {"uncertainty_of_the_calculation": {"bulk modulus": "2.9 GPa"}}}, "run_times": {"this_calculation": ["Our DFT code, r²SCAN+rVV10 relaxation in a fixed cell, 7 runs (3 atoms, 700 k-points): from 4 s (1 step) to 48 s (4 steps) on 4 vCPUs, summing to 1.7 min."]}}